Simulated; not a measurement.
{"formula": "KNa2In3I6", "space_group": "C2/m", "property": "relaxed structure and formation energy", "method": {"name": "r²SCAN+rVV10", "program": "our DFT code"}, "notes": ["A learned potential took the relaxation's first steps, and DFT finished it. No distortion of lower symmetry was looked for, except any that an order of spins or orbitals brings, so the crystal may be unstable against one.", "The values with spin–orbit coupling rest on a further run, with no atom moved. All the others leave it out. In our tests on six compounds, our DFT code and VASP differed by 0.01 eV per atom on average in the coupling's effect on the formation energy.", "The hull is built from a list of measured and predicted phases of these elements, in the same method. Most of those were relaxed by a learned potential and then loosely by DFT, which in a few left the potential's cell as it was.", "A label such as In1 counts that element's sites, in the structure's order.", "The formation energy is relative to bcc K, bcc Na, fcc In and solid I₂.", "Our list of phases has no other structure of this formula, so none was compared.", "The gap of a halide in r²SCAN+rVV10 is typically 25 to 35% too narrow, by our tests."], "structure": {"cell": {"a": 20.952, "b": 4.742, "c": 9.688, "beta": 104.34}, "sites": [["K", "2a", 0, 0, 0], ["Na", "4i", 0.3291, 0, 0.6636], ["In", "2c", 0, 0, 0.5], ["In", "4i", 0.3359, 0, 0.1733], ["I", "4i", 0.1726, 0, 0.1025], ["I", "4i", 0.1724, 0, 0.5711], ["I", "4i", 0.4855, 0, 0.7424]], "relaxed_in": "r²SCAN+rVV10", "before_relaxation": {"source": "a calculated one from the Alexandria database", "space_group": "C2/m", "cell": {"a": 21.283, "b": 4.856, "c": 9.844, "beta": 103.74}, "sites": [["K", "2a", 0, 0, 0], ["Na", "4i", 0.3299, 0, 0.6621], ["In", "2c", 0, 0, 0.5], ["In", "4i", 0.3345, 0, 0.1712], ["I", "4i", 0.1718, 0, 0.1026], ["I", "4i", 0.1724, 0, 0.5735], ["I", "4i", 0.4872, 0, 0.7421]]}}, "values": {"formation_energy_eV_per_atom": -0.985, "energy_above_hull_meV_per_atom": 49, "cohesive_energy_eV_per_atom": 2.64, "band_gap_eV": 2.54, "gap_is_direct": false, "least_direct_gap_eV": 2.56, "density_g_per_cm3": 4.24, "volume_Å3_per_atom": 38.86, "magnetic_order": "none", "formation_energy_with_spin_orbit_eV_per_atom": -0.969, "band_gap_with_spin_orbit_eV": 2.46, "least_direct_gap_with_spin_orbit_eV": 2.47, "dimensions_of_bonding": 3, "is_polar": false, "nearest_neighbours_Å": {"Na–I": 3.18, "In–I": 3.32, "K–I": 3.4}, "neighbours": {"K": "6 I (4 at 3.40 and 2 at 3.50 Å) [KI₆ octahedron, angles 84 to 96°]", "Na": "6 I (2 at 3.18, 2 at 3.28 and 2 at 3.29 Å) [NaI₆ octahedron]", "In1": "6 I (4 at 3.40 and 2 at 3.50 Å) [InI₆ octahedron, angles 83 to 97°]", "In2": "6 I at 3.32 to 3.63 Å [InI₆ octahedron, angles 84 to 95°]", "I1": "2 Na at 3.29 Å, 3 In (1 at 3.32 and 2 at 3.54 Å) and 1 K at 3.50 Å", "I2": "3 Na (1 at 3.18 and 2 at 3.28 Å) and 3 In (2 at 3.46 and 1 at 3.50 Å)", "I3": "1 Na at 3.18 Å, 2 K at 3.40 Å and 3 In (2 at 3.40 and 1 at 3.63 Å)"}, "lowest_mixture_of_other_formulas": [{"formula": "InI", "space_group": "Cmcm", "share_of_atoms": 0.5, "formation_energy_eV_per_atom": -0.522, "structure_is_from": "the Materials Project"}, {"formula": "NaI", "space_group": "Fm-3m", "share_of_atoms": 0.333, "formation_energy_eV_per_atom": -1.472, "structure_is_from": "the Materials Project"}, {"formula": "KI", "space_group": "Fm-3m", "share_of_atoms": 0.167, "formation_energy_eV_per_atom": -1.693, "structure_is_from": "the Materials Project"}], "energy_above_that_mixture_meV_per_atom": 49}, "notes_on_the_results": {"notes": ["Through its 6 I, Na shares edges with 4 Na and 6 In, and corners with 6 In. Through its 6 I, In1 shares edges with 4 Na and 6 In, and corners with 2 Na. Through its 6 I, In2 shares edges with 4 Na and 6 In, and corners with 5 Na. That count leaves out K.", "No moments survive from a start with parallel spins.", "The band gap is indirect, from the zone-boundary point k = (1, 0, −0.5) to the zone-boundary point k = (0.5, 0.5, 0). The least direct gap lies at the zone-boundary point k = (1, 0, −0.5). Here k is in the reciprocal axes of the conventional cell."], "on_the_method": {"known_error": "On compounds with a large volume per atom in our tests, it missed measured formation enthalpies by 0.06 eV per atom and volumes by 1.7% on average. Its competing phases and elements may have used any of our builds. Put on one zero, their energies agreed within 0.13 meV per atom in nine of ten, but about one magnetic run in fifty ended in another state."}}, "run_times": {"relaxation_and_ground_state": ["The learned potential PET-MAD, first guess at the structure, which DFT may not use (12 atoms): 10 s on 4 vCPUs (Intel Xeon).", "Our DFT code, r²SCAN+rVV10 single point, 2 runs (12 atoms): 12 s (15 k-points) and 36 s (24 k-points, spin-polarised) on 4 vCPUs (Intel Xeon).", "Our DFT code, r²SCAN+rVV10 relaxation, 2 runs (12 atoms): 15 s (24 k-points, 7 steps) and 18 s (96 k-points, 2 steps) on 16 vCPUs (Intel Xeon).", "Our DFT code, r²SCAN+rVV10 single point with band energies, 2 runs (12 atoms, 24 k-points): 8 s (bands at 41 k-points) and 12 s (bands at 75 k-points) on 16 vCPUs (Intel Xeon).", "Our DFT code, r²SCAN+rVV10+SOC single point with band energies (12 atoms, 15 k-points, bands at 10 k-points): 13 s on 16 vCPUs (Intel Xeon).", "Together these used 21 vCPU-minutes."]}}